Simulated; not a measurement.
{"formula": "Zr3AlC", "space_group": "Cmcm", "property": "Raman spectrum", "method": {"name": "harmonic modes at Γ, from force constants by perturbation theory in r²SCAN", "program": "The DFT code, with our own scripts for the modes and their symmetries", "known_error": "In our tests on 8 metals, half of 23 measured Raman lines were met within 2.1%, but three were 13 to 15% off."}, "notes": ["The lines' areas aren't calculated.", "The k-points can move a metal's low modes far: in our tests a denser mesh raised one by half in one metal, and made a large imaginary one real in another."], "caution": "Some of these results are doubtful; see the notes after them.", "values": {"lines_allowed_by_symmetry": 12, "strongest_line_cm-1": null, "strongest_line_percent_of_area": null, "strongest_line_efficiency_1e-9_per_cm_per_sr": null, "total_efficiency_1e-9_per_cm_per_sr": null, "lines": [{"frequency_cm-1": 118, "symmetry": "Ag", "kinetic_energy_and_motion": "Zr 100%"}, {"frequency_cm-1": 139, "symmetry": "B1g", "kinetic_energy_and_motion": "Zr 84%, Al 16%"}, {"frequency_cm-1": 163, "symmetry": "Ag", "kinetic_energy_and_motion": "Zr 80%, Al 20%"}, {"frequency_cm-1": 169, "symmetry": "B3g", "kinetic_energy_and_motion": "Zr 98%"}, {"frequency_cm-1": 174, "symmetry": "B2g", "kinetic_energy_and_motion": "Zr 100%"}, {"frequency_cm-1": 178, "symmetry": "B3g", "kinetic_energy_and_motion": "Zr 99%"}, {"frequency_cm-1": 178, "symmetry": "B1g", "kinetic_energy_and_motion": "Zr 100%"}, {"frequency_cm-1": 231, "symmetry": "B3g", "kinetic_energy_and_motion": "Zr 78%, Al 22%"}, {"frequency_cm-1": 242, "symmetry": "Ag", "kinetic_energy_and_motion": "Zr 93%"}, {"frequency_cm-1": 255, "symmetry": "B1g", "kinetic_energy_and_motion": "Al 84%, Zr 16%"}, {"frequency_cm-1": 290, "symmetry": "Ag", "kinetic_energy_and_motion": "Al 74%, Zr 26%"}, {"frequency_cm-1": 305, "symmetry": "B3g", "kinetic_energy_and_motion": "Al 75%, Zr 25%"}], "optical_modes_by_where_symmetry_allows_them": {"Raman": "4Ag + 3B1g + B2g + 4B3g", "infrared": "5B1u + 5B2u + 3B3u", "neither Raman nor infrared": "2Au"}}, "structure": {"cell": {"a": 3.409, "b": 11.671, "c": 9.15}, "sites": [["Zr", "4c", 0, 0.0439, 0.25], ["Zr", "8f", 0, 0.3722, 0.0419], ["Al", "4c", 0, 0.7491, 0.25], ["C", "4a", 0, 0, 0]], "relaxed_in": "r²SCAN", "starting_structure": "a calculated one from the Alexandria database"}, "ground_state": {"method": "r²SCAN", "program": "dft", "energy_above_hull_meV_per_atom": 2, "magnetic_order": "none"}, "notes_on_the_results": {"notes": ["In r²SCAN the crystal has no gap, so any laser would be in resonance.", "A separate calculation of its harmonic spectrum, by frozen waves, found no imaginary mode at its own wavevectors."]}, "run_times": {"this_property": ["r²SCAN DFPT Γ-point phonons with their ground state (10 atoms, 576 k-points): 7.4 min on 16 vCPUs (AMD EPYC)."]}}